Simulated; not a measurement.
{"formula": "MnIr3", "space_group": "C2/m", "property": "Bader charges", "method": {"name": "r²SCAN, with Bader's analysis of the density", "program": "our DFT code", "known_error": "In our tests on over 100 crystals, our DFT code's and VASP's mean charges of an element differed by 0.01 e in the median, and by about 0.3 e at most, in perchlorates, where our DFT code's match a calculation with all the electrons."}, "notes": ["A Bader charge is not an oxidation state: in a salt it's usually smaller, and in an alloy it also counts how the atoms share the space.", "Our own script averages the atoms' charges, and gives any maximum of the density on a bond between two like atoms of a non-metal or metalloid to those atoms.", "Electrons between the atoms, as in an electride, count as an atom's unless the density has a maximum there.", "The values leave out spin–orbit coupling.", "The remaining notes are on the crystal's structure and ground state.", "A non-collinear magnetic order, of which none was calculated, may be lower.", "r²SCAN can give a metal moments that are too large, or that the real one lacks, and can choose the wrong order."], "caution": "The crystal's structure or ground state is in some doubt; see the notes after the results.", "structure": {"cell": {"a": 8.96, "b": 2.727, "c": 4.669, "beta": 100.55}, "sites": [["Mn", "2a", 0, 0, 0], ["Ir", "2d", 0, 0.5, 0.5], ["Ir", "4i", 0.2504, 0, 0.7487]], "relaxed_in": "r²SCAN", "starting_structure": "a calculated one from the Alexandria database"}, "values": {"mean_charges_e": {"Mn": 0.93, "Ir": -0.31}, "mean_basin_volumes_Å3": {"Mn": 9.5, "Ir": 15.5}}, "ground_state": {"method": "r²SCAN", "program": "our DFT code", "energy_above_hull_meV_per_atom": 28, "magnetic_order": "antiferromagnetic"}, "notes_on_the_results": {"notes": ["The remaining notes are on the crystal's structure and ground state.", "Another structure of this formula, one built by analogy with a form of FeIr₃, in space group I4/mmm, lies 12 meV per atom below the crystal.", "In its magnetic order, a distortion shifts atoms by up to 0.02 Å, which is averaged out in the structure that is given."]}, "run_times": {"this_property": ["Our DFT code, r²SCAN single point with Bader charges (16 atoms, 1,152 k-points, spin-polarised): 12 min on 16 vCPUs (Intel Xeon)."]}}